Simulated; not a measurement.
{"formula": "NH4CdPO4·H2O", "space_group": "Pnma", "property": "dielectric response", "method": {"name": "r²SCAN perturbation theory for the field, and r²SCAN+rVV10 finite displacements for the vibrations, at 0 K", "program": "dft", "known_error": "In our tests against measurements, in r²SCAN, electronic permittivities of main-group and closed-shell compounds were typically 4% too high (65 crystals), but no tested crystal was molecular or hydrogen-bonded."}, "notes": ["Harmonic stretches of bonds to H lie several per cent above the real ones.", "The indices and the reflectance, at normal incidence, hold well below the gap and above the vibrations, and the polarisability is by Clausius and Mossotti's relation. A single permittivity is a mean over directions, and the single index and the reflectance follow from the mean electronic permittivity. The principal indices are listed lowest first, and the birefringence is their spread.", "Tensors have x along a and y in the plane of a and b, and a Born tensor is that of the atom at its site's listed position, with a row for each direction of the field. An element's sites are numbered in the structure's order.", "The listed frequencies are harmonic, at Γ and transverse, with each degenerate set given once, and a negative one is imaginary. Stability away from Γ wasn't calculated.", "The remaining notes are on the crystal's structure and ground state.", "The gap in r²SCAN+rVV10 is typically 20 to 30% too narrow, by our tests."], "structure": {"cell": {"a": 17.821, "b": 5.782, "c": 4.915}, "sites": [["N", "4c", 0.0131, 0.25, 0.247], ["H", "4c", 0.4816, 0.25, 0.0735], ["H", "4c", 0.4791, 0.25, 0.4261], ["H", "8d", 0.0456, 0.1034, 0.2451], ["H", "8d", 0.1479, 0.1161, 0.8212], ["Cd", "4c", 0.235, 0.25, 0.3682], ["P", "4c", 0.3547, 0.25, 0.79], ["O", "4c", 0.1412, 0.25, 0.7015], ["O", "4c", 0.335, 0.25, 0.0905], ["O", "4c", 0.4404, 0.25, 0.7521], ["O", "8d", 0.1796, 0.5356, 0.141]], "relaxed_in": "r²SCAN+rVV10", "starting_structure": "a calculated one from the Materials Project"}, "values": {"static_permittivity": null, "electronic_permittivity": 2.65, "ionic_permittivity": null, "refractive_index": 1.63, "principal_refractive_indices": [1.608, 1.629, 1.645], "birefringence": 0.037, "reflectance_below_the_gap": 0.057, "electronic_polarisability_Å3_per_formula_unit": 10.7, "static_permittivity_tensor": null, "electronic_permittivity_tensor": [[2.59, 0, 0], [0, 2.65, 0], [0, 0, 2.71]], "born_charges_e": [{"site": "N", "mean": -0.81, "tensor": [[-0.76, 0, 0.03], [0, -0.67, 0], [-0.01, 0, -1.01]]}, {"site": "H1", "mean": 0.61, "tensor": [[0.63, 0, 0.62], [0, 0.21, 0], [0.46, 0, 1.0]]}, {"site": "H2", "mean": 0.63, "tensor": [[0.61, 0, -0.6], [0, 0.22, 0], [-0.47, 0, 1.05]]}, {"site": "H3", "mean": 0.46, "tensor": [[0.41, -0.25, 0], [-0.2, 0.73, -0.01], [-0.01, -0.01, 0.24]]}, {"site": "H4", "mean": 0.58, "tensor": [[0.34, -0.04, 0.04], [-0.1, 0.7, -0.24], [0.1, -0.25, 0.7]]}, {"site": "Cd", "mean": 2.29, "tensor": [[2.07, 0, 0.07], [0, 2.39, 0], [-0.01, 0, 2.42]]}, {"site": "P", "mean": 3.37, "tensor": [[3.5, 0, 0.03], [0, 3.3, 0], [0.16, 0, 3.3]]}, {"site": "O1", "mean": -1.1, "tensor": [[-0.94, 0, 0.14], [0, -1.2, 0], [0.11, 0, -1.17]]}, {"site": "O2", "mean": -1.64, "tensor": [[-1.32, 0, 0.49], [0, -1.18, 0], [0.49, 0, -2.41]]}, {"site": "O3", "mean": -1.84, "tensor": [[-2.46, 0, 0.16], [0, -1.39, 0], [0.11, 0, -1.67]]}, {"site": "O4", "mean": -1.8, "tensor": [[-1.42, 0.4, 0.24], [0.41, -2.28, -0.32], [0.26, -0.29, -1.69]]}], "infrared_active_frequencies_cm-1": [-137, 81, 85, 90, 102, 107, 111, 150, 161, 176, 180, 183, 215, 225, 235, 247, 248, 259, 277, 294, 297, 364, 397, 425, 445, 450, 476, 478, 540, 544, 546, 560, 604, 612, 830, 832, 838, 920, 928, 928, 1007, 1041, 1088, 1106, 1460, 1468, 1474, 1476, 1517, 1603, 1606, 1691, 1692, 1734, 2941, 2941, 3038, 3064, 3344, 3359, 3360, 3480, 3483, 3507], "permittivity_that_each_adds": null, "other_optical_frequencies_cm-1": [-132, -112, -108, 29, 32, 60, 65, 85, 88, 91, 96, 97, 102, 122, 129, 129, 134, 152, 160, 162, 179, 180, 187, 192, 220, 220, 225, 230, 235, 241, 243, 246, 265, 266, 292, 304, 304, 307, 364, 392, 394, 396, 423, 423, 424, 429, 432, 482, 487, 496, 496, 541, 544, 544, 544, 556, 560, 610, 618, 830, 831, 832, 835, 843, 920, 928, 932, 944, 945, 1040, 1055, 1107, 1111, 1406, 1406, 1475, 1475, 1517, 1550, 1550, 1607, 1611, 1719, 1719, 1734, 1804, 1804, 2939, 2939, 3006, 3007, 3322, 3322, 3360, 3360, 3360, 3478, 3483, 3507, 3508, 3508], "highest_polar_longitudinal_frequency_cm-1": 3534}, "ground_state": {"method": "r²SCAN+rVV10", "program": "dft", "energy_above_hull_meV_per_atom": 0, "magnetic_order": "none"}, "notes_on_the_results": {"notes": ["Light that passes straight through the layers has indices of 1.629 and 1.645, which differ by 0.016.", "The static permittivity is too unsure to count as a result. A vibration at Γ is imaginary, at 137i cm⁻¹, so in r²SCAN+rVV10 the crystal would distort, unless zero-point motion or heat holds it. The ions' response holds only at a minimum. Moving the atoms along the vibration at 137i cm⁻¹ would lower the space group to Pna2_1. From the electrons and the real vibrations alone, the static permittivity would be 5.53 along a, 7.87 along b and 8.01 along c, with a mean of 7.14. That leaves out a polar vibration that came out imaginary or at zero, so a real crystal's value may be far higher for a field along that vibration's dipole.", "The lowest optical vibration's kinetic energy is 38% H, 35% O and 25% N, and the highest one's 92% H.", "By site, the lowest vibration's kinetic energy is 38% H3, 25% N, 21% O3 and 14% O4.", "The structure's symmetry forbids piezoelectricity."]}, "run_times": {"this_property": ["r²SCAN+rVV10 finite-difference Γ-point phonons with their ground state (56 atoms, 18 k-points): 8.7 min on 16 vCPUs (Intel Xeon).", "r²SCAN DFPT permittivity and Born charges with their ground state (56 atoms, 18 k-points, further k-points of its own for the field's response): 62 s on 16 vCPUs (Intel Xeon).", "Together these used 2.6 vCPU-hours."]}}